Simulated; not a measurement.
{"formula": "MnPt3Se8", "space_group": "R-3m", "property": "band gap", "method": {"name": "HSE06, without phonons or spin–orbit coupling", "program": "dft", "known_error": "In our tests on 44 magnetic insulators of 3d metals, HSE06 missed the measured gap, mostly an edge of absorption, by 0.7 eV on average, and was usually too wide."}, "notes": ["Whether the gap is direct is judged in the zone of the magnetic cell, which is twice as large as the crystal's primitive cell and folds its bands.", "HSE06 can hold up moments and open a false gap in a compound that is really a metal, as many with one d electron or a mixed valence are.", "HSE06 with spin–orbit coupling isn't set up here for magnets.", "Spin–orbit coupling, which is left out, may change this gap.", "The remaining notes are on the crystal's structure and ground state.", "r²SCAN+rVV10 can choose the wrong magnetic order, or give one to a crystal that really has none."], "caution": "The crystal's structure or ground state is in some doubt; see the notes after the results.", "values": {"band_gap_eV": 0.16, "gap_type": "indirect", "least_direct_gap_eV": 0.58, "band_gap_with_spin_orbit_eV": null}, "structure": {"cell": {"a": 7.307, "c": 17.502}, "sites": [["Mn", "3a", 0, 0, 0], ["Pt", "9e", 0.5, 0, 0], ["Se", "6c", 0, 0, 0.2569], ["Se", "18h", 0.1659, 0.8341, 0.0774]], "relaxed_in": "r²SCAN+rVV10", "starting_structure": "a calculated one from the Alexandria database"}, "ground_state": {"method": "r²SCAN+rVV10", "program": "dft", "energy_above_hull_meV_per_atom": 28, "band_gap_eV": 0.1, "band_gap_with_spin_orbit_eV": 0.0, "magnetic_order": "antiferromagnetic"}, "notes_on_the_results": {"notes": ["The remaining notes are on the crystal's structure and ground state.", "Calculated moments can open a gap as narrow as this crystal's in one that is really a metal, as r²SCAN's do in TaSe₂, though a real gap may also be wider."]}, "run_times": {"this_property": ["HSE06 single point with band energies, 2 runs (24 atoms, 18 k-points, spin-polarised): 95 s (bands at 5 k-points) and 2.6 min (bands at 7 k-points) on 32 vCPUs (AMD EPYC).", "PBEsol+U single point, 6 runs (24 atoms, 4 k-points, spin-polarised): 18 to 24 s each on 4 vCPUs (AMD EPYC), summing to 2.1 min.", "PBEsol+U search for the lowest filling of the orbitals (24 atoms, 4 k-points, spin-polarised, light settings): 40 s on 4 vCPUs (AMD EPYC).", "HSE06 single point with band energies (24 atoms, 18 k-points, bands at 5 k-points, spin-polarised): 8.5 min on 32 vCPUs (AMD EPYC).", "Together these used 6.9 vCPU-hours."]}}